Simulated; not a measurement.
{"formula": "Y5Ni2Ge", "space_group": "I4/mcm", "property": "Bader charges", "method": {"name": "r²SCAN, with Bader's analysis of an all-electron density by linearised augmented plane waves (LAPW), on the structure that was relaxed by PAW", "program": "The DFT code, after a first analysis in the DFT code", "known_error": "LAPW is used since a first analysis by PAW showed a very flat density between the atoms. There a small change of the density can create, remove or multiply the electrons outside the atoms, and the DFT code warns that even a small error or strain can change an atom's charge by over 1 e. We give no figure for LAPW's own error, and these values are for one functional, one volume and one k-mesh, and for its default basis. A larger basis can still change or remove a faint maximum."}, "notes": ["A Bader charge is not an oxidation state: in a salt it's usually smaller, and in an alloy it also counts how the atoms share the space.", "Our own script averages the atoms' charges, and gives any maximum of the density on a bond between two like atoms of a non-metal or metalloid to those atoms.", "Electrons between the atoms, as in an electride, count as an atom's unless the density has a maximum there."], "structure": {"cell": {"a": 7.566, "c": 12.999}, "sites": [["Y", "4c", 0, 0, 0], ["Y", "16l", 0.1616, 0.6616, 0.1409], ["Ni", "8h", 0.3743, 0.8743, 0], ["Ge", "4a", 0, 0, 0.25]], "relaxed_in": "r²SCAN", "starting_structure": "a calculated one from the Alexandria database"}, "values": {"mean_charges_e": {"Y": 1.33, "Ni": -2.05, "Ge": -2.41}, "mean_basin_volumes_Å3": {"Y": 18.7, "Ni": 27.0, "Ge": 37.2}, "electrons_outside_the_atoms_per_formula_unit": 0.13}, "ground_state": {"method": "r²SCAN", "program": "dft", "energy_above_hull_meV_per_atom": 40, "magnetic_order": "none"}, "notes_on_the_results": {"notes": ["The density has maxima away from the nuclei, whose 0.13 electrons per formula unit belong to no atom.", "Those maxima are faint: on the way to a nearby nucleus the density falls by at most 0.44%. The charges of a formula unit's atoms add up to the electrons outside the atoms, and so depend on them too.", "No other run in this record confirms LAPW's figures."]}, "run_times": {"this_property": ["r²SCAN single point with Bader charges (16 atoms, 245 k-points): 58 s on 4 vCPUs (Intel Xeon).", "r²SCAN all-electron LAPW single point with Bader charges (16 atoms, 245 k-points): 8.7 min on 4 vCPUs (Intel Xeon).", "Together these used 39 vCPU-minutes."]}}